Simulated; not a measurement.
{"formula": "Ru2TiSn", "space_group": "Fm-3m", "property": "relaxed structure and ground state", "method": {"name": "r²SCAN", "program": "VASP 6.6.1", "in_general": "The crystal is relaxed with density functional theory in VASP, a plane-wave PAW code, using r²SCAN, a meta-GGA functional, with spin. DFT starts from a learned potential's guess (PET-MAD or PET-OMat) where that lies near the starting structure, and from the starting structure too where the guess goes far. A few collinear magnetic orders are tried wherever a moment survives, and the relaxation keeps the starting symmetry unless such an order lowers it. All this is at 0 K, for perfectly ordered crystals, without zero-point energy, spin–orbit coupling, a Hubbard U or long-range dispersion forces. VASP gives the energies, forces and stresses, and our own optimiser moves the atoms and the cell, with the stress corrected for the finite cutoff."}, "values": {"volume_Å3_per_atom": 15.28, "density_g_per_cm3": 10.02, "formation_energy_eV_per_atom": -0.645, "cohesive_energy_eV_per_atom": 5.76, "band_gap_eV": 0.14, "least_direct_gap_eV": 0.23, "magnetic_order": "none"}, "structure": {"cell": {"a": 6.253}, "sites": [["Ru", "8c", 0.25, 0.25, 0.25], ["Ti", "4a", 0, 0, 0], ["Sn", "4b", 0.5, 0.5, 0.5]], "relaxed_in": "r²SCAN", "starting_structure": "a calculated one from the Materials Cloud three-dimensional crystals database, as copied in the data set Massive Atomic Diversity", "before_relaxation": {"space_group": "Fm-3m", "cell": {"a": 6.216}, "sites": [["Ru", "8c", 0.25, 0.25, 0.25], ["Ti", "4a", 0, 0, 0], ["Sn", "4b", 0.5, 0.5, 0.5]]}}, "notes_on_the_results": {"notes": ["Relaxed Ru₂TiSn: space group Fm-3m, 4 atoms in the primitive cell, 15.28 Å³ per atom, 10.02 g/cm³", "Neighbours: Ru has 4 Ti at 2.71 Å, 4 Sn at 2.71 Å and 6 Ru at 3.13 Å. Ti has 8 Ru at 2.71 Å and 6 Sn at 3.13 Å. Sn has 8 Ru at 2.71 Å and 6 Ti at 3.13 Å.", "Formation energy: −0.645 eV per atom, from hcp Ru (space group P6_3/mmc), ω-Ti (space group P6/mmm, lower in r²SCAN than its usual form) and grey Sn (space group Fd-3m).", "Cohesive energy: 5.76 eV per atom, from free atoms. The elements' own are Ru 6.29, Ti 4.67, Sn 3.22. These all leave out spin–orbit coupling, which usually lowers a free atom's energy more than a bound one's, and so would probably lower the crystal's cohesive energy by up to about 0.18 eV per atom.", "Magnetism: no moments survive from a start with parallel spins.", "Band gap (r²SCAN): 0.14 eV, indirect, from Γ to X. The least direct gap is 0.23 eV, at Γ."]}, "run_times": {"this_calculation": ["VASP, r²SCAN single point, 3 runs (4 atoms): from 33 s (4×4×4 k-mesh, spin-polarised, light settings) to 46 s (8×8×8 k-mesh) on 4 vCPUs (AMD EPYC), summing to 2.0 min.", "The learned potential PET-OMat, finite-difference Hessian to precondition DFT's relaxation (4 atoms): 8 s on 4 vCPUs (Intel Xeon).", "VASP, r²SCAN relaxation (4 atoms, 6×6×6 k-mesh, 1 step): 36 s on 4 vCPUs (AMD EPYC).", "VASP, r²SCAN single point with band energies (4 atoms, 7×7×7 k-mesh, bands at 83 k-points): 2.1 min on 4 vCPUs (AMD EPYC).", "Together these used 19 vCPU-minutes."]}}